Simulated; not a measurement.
{"formula": "NaSeO2", "space_group": "P2/c", "property": "refractive index and optical absorption", "method": {"name": "r²SCAN+rVV10 by independent particles, moved to HSE06's gap, without excitons, local fields, phonons or spin–orbit coupling", "program": "dft", "known_error": "In our tests on 54 crystals with direct gaps over 1.2 eV, it missed the refractive index measured below the gap by 3% on average, while Abbe numbers were about a quarter too high, and absorption near the edge was often only half the measured."}, "notes": ["Local fields would lower the index and the absorption most for light polarised perpendicular to its layers. In our tests on four layered semiconductors, that index less the one within the layers was 0.2 to 0.6 too high, so a large birefringence may be half the real one, and a small one many times too small or of the wrong sign.", "The onsets share the error of HSE06's gap. In our tests on 150 semiconductors to which it gave 1 to 4 eV, HSE06 missed the measured gap by 0.3 eV on average, and was up to about 1 eV too narrow in ionic ones.", "Coordinates of k are in the reciprocal axes of the conventional cell.", "The remaining notes are on the crystal's structure and ground state.", "The gap in r²SCAN+rVV10 is typically 20 to 30% too narrow, by our tests."], "values": {"refractive_index_at_long_wavelengths": 2.07, "electronic_permittivity": 4.28, "refractive_index_at_589_nm": 2.32, "refractive_index_at_589_nm_by_polarisation": {"along b": 1.81, "at 29° from a": 2.02, "at 60° from c": 2.96}, "birefringence_at_long_wavelengths": 0.64, "birefringence_at_589_nm": 1.15, "abbe_number": null, "onset_of_direct_absorption_at_1_per_μm_eV": 2.69, "onset_above_band_gap_eV": 0.0, "onset_of_direct_absorption_at_10_per_μm_eV": 2.75, "direct_absorption_at_589_nm_per_μm": 0, "efficiency_of_an_ideal_solar_cell_0.5_μm_thick_by_direct_absorption_percent": 9.0}, "structure": {"cell": {"a": 6.47, "b": 6.564, "c": 6.695, "beta": 120.98}, "sites": [["Na", "4g", 0.2444, 0.1198, 0.0124], ["Se", "4g", 0.2875, 0.3701, 0.5537], ["O", "4g", 0.1643, 0.1902, 0.6391], ["O", "4g", 0.3765, 0.2429, 0.3928]], "relaxed_in": "r²SCAN+rVV10", "starting_structure": "a calculated one from the Alexandria database"}, "ground_state": {"method": "r²SCAN+rVV10", "program": "dft", "energy_above_hull_meV_per_atom": 43, "magnetic_order": "none"}, "notes_on_the_results": {"notes": ["Every transition is moved up by 0.63 eV, which makes the least direct gap 2.69 eV, as in HSE06. That is also its band gap, to within 0.02 eV.", "The transition across r²SCAN+rVV10's least direct gap, at the zone-boundary point k = (0.5, 0.5, 0), is allowed: its Kane energy 2|p|²/m is 1.90 eV, as a mean over polarisations. That is summed over the 2 transitions within about 0.03 eV of the lowest.", "Some polarisation reaches 1 per μm at 2.69 eV, and at 4.12 eV all of them do, a spread of 1.43 eV. The first polarisation lies at 59° from a and the last along b, 90° apart.", "Up to 10 eV, the mean ε₂, smoothed by 0.1 eV, has peaks of 8.6 at 3.0 eV, 2.1 at 5.7 eV and 3.8 at 6.9 eV.", "The mean index rises by 0.4359 from 656 to 486 nm, for an Abbe number of 3.0, which doesn't count, since the crystal absorbs at or near those wavelengths.", "Sunlight (AM1.5G) offers 4.2 mA/cm² above the band gap of 2.68 eV, of which a film 500 nm thick on a mirror, with no reflection at its front, absorbs 4.1. With only the radiative loss of a perfect absorber with that gap, a film's efficiency would be 9.0%."]}, "run_times": {"this_property": ["HSE06 single point with band energies (16 atoms, 36 k-points, bands at 5 k-points): 21 s on 16 vCPUs (Intel Xeon).", "r²SCAN+rVV10 single point with independent-particle optics (16 atoms, 72 k-points, 36-point k-mesh for the optics, 126 bands, k·p interpolation between the k-points): 65 s on 4 vCPUs (Intel Xeon).", "r²SCAN+rVV10 single point with independent-particle optics (16 atoms, 72 k-points, 1 k-point for the optics, 24 empty bands): 33 s on 4 vCPUs (Intel Xeon).", "Together these used 12 vCPU-minutes."]}}